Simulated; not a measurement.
{"property": "migration barrier of a dopant or an impurity", "host": "Al2O3", "host_structure": "θ-phase", "guest": "Si", "defect": "interstitial Si", "charge": 4, "unpaired_electrons": 0, "choice_of_charge": "A rough first look in r²SCAN tried the charges +4, +2 and 0. This one was taken as the lowest of those over part of the gap. It needn't be the stable one at a given Fermi level.", "definition": "The highest point of the lowest path that was found on which the guest can travel without end in at least one direction, counted from the defect's lowest form (a form is a relaxed local minimum), at a fixed charge and spin. As for diffusion in equilibrium, the path needn't pass through that form, though a guest that starts there has to get out of it first. The guest may take a host atom's site while that atom stays beside it (within 3.3 Å for the lowest form, unless the path has a lower one, and about 4.7 Å on the way, or 0.3 Å more in the larger cell). It leaves out the energy to form the defect, and any trapping at others.", "method": "Plane-wave PAW DFT in our DFT code, on the host's r²SCAN lattice, with the supercell fixed and all atoms free. Forms were relaxed from many starts and joined by climbing-image elastic bands, in r²SCAN at 420 eV, in 100 sites with one mean-value k-point. The search then went on from its low forms and hops in 240 sites with the Γ point. In all it took 248 relaxations and 245 bands in r²SCAN. r²SCAN's barrier is from single points on the deciding structures, at 520 eV with one mean-value k-point. HSE06's adds to each of those the change from r²SCAN to HSE06 in the 100-site cell, where both relaxed the forms and the bands. HSE06 had no search of its own. The barrier has no spin polarisation. Single points at 420 eV, with the searches' k-points, then tested the lowest form and the highest saddle against r²SCAN's triplet and, if that lay under 2.5 eV above, against a start with opposite spins. Warnings about magnetism can come from those. A charged cell has a uniform background, and no correction, which would nearly cancel in a barrier. There is no zero-point, thermal, spin–orbit or added dispersion term.", "known_errors": "Against measured barriers of interstitials, r²SCAN missed 13 in covalent semiconductors, mostly silicon, by 0.11 eV on average (at worst 0.75 too low); 5 of H, Li and He in TiO₂, SnO₂ and In₂O₃ by 0.42 eV on average (at worst 1.15 too low); and 10 loosely measured ones, most in nitrides, by 0.43 eV on average (at worst 1.15 too low). HSE06 did about as well. None was of a halogen or in HfO₂, ZrO₂ or Al₂O₃, and a measured barrier can include trapping or be along a harder direction. The search can miss a lower form or path. A second one, with other random starts and twice the effort, moved 3 of 97 barriers by over 0.1 eV. VASP, on the same structures, came within 0.02 eV of 18 r²SCAN barriers of closed-shell defects in hosts with a gap, on average, and 0.11 at worst.", "doubts": ["Some of these results are doubtful; see the notes after them."], "migration_barrier_eV": {"r2SCAN": 1.46, "HSE06": 1.41}, "r2SCAN_barrier_is_for_travel": "along [0 1 0]", "directions": {"about": "These are r²SCAN's as relaxed, and those by extent count from form A. Directions and planes are in the conventional cell, and stand for their equivalents, which together may span more dimensions than one path does. All but the lowest had a lighter search, and so are upper bounds.", "r2SCAN_barriers_by_extent_of_travel_eV": {"along [0 1 0]": 1.46, "within the (1 0 0) plane": 2.19, "in all three dimensions": 2.44}, "if_it_never_rests_on_a_host_site": {"r2SCAN_barrier_eV": 1.05, "from_a_form_whose_r2SCAN_energy_is_eV": 0.41, "which_is": "Si between the sites. Nearest to the guest are 6 O at 1.66 to 1.96 Å."}}, "path": {"about": "Structures and energies here are r²SCAN's as relaxed, before the final single points, and energies count from form A. A letter stands for all of a form's copies by symmetry, and a hop may be taken either way. Up to five of the lowest forms are listed, with those on the path. Other atoms than those named may lie well off their sites.", "forms": {"A": {"r2SCAN_energy_eV": 0.0, "is": "Si on a site of Al, with a displaced Al atom 2.9 Å from it. Nearest to the guest are 4 O at 1.61 to 1.66 Å."}, "B": {"r2SCAN_energy_eV": 0.41, "is": "Si between the sites. Nearest to the guest are 6 O at 1.66 to 1.96 Å."}, "C": {"r2SCAN_energy_eV": 0.42, "is": "Si on a site of Al, with a displaced Al atom 2.8 Å from it. Nearest to the guest are 6 O at 1.76 to 1.88 Å."}, "D": {"r2SCAN_energy_eV": 0.48, "is": "Si between the sites. Nearest to the guest are 4 O at 1.61 to 1.67 Å."}, "E": {"r2SCAN_energy_eV": 0.63, "is": "Si between the sites. Nearest to the guest are 6 O at 1.72 to 1.89 Å."}, "F": {"r2SCAN_energy_eV": 1.29, "is": "Si between the sites. Nearest to the guest are 5 O at 1.70 to 1.90 Å."}, "G": {"r2SCAN_energy_eV": 1.33, "is": "Si between the sites, with a displaced Al atom 2.5 Å from it. Nearest to the guest are 4 O at 1.61 to 1.69 Å."}, "H": {"r2SCAN_energy_eV": 1.34, "is": "Si between the sites. Nearest to the guest are 5 O at 1.64 to 1.81 Å."}}, "hops": [{"hop": 1, "between": ["D", "G"], "largest_moves": "Si by 0.9 Å and Al by 0.8 Å", "r2SCAN_energies_along_it_eV": [0.48, 0.67, 1.39, 1.34, 1.33]}, {"hop": 2, "between": ["G", "H"], "largest_moves": "O by 0.5 Å and Si by 0.5 Å", "r2SCAN_energies_along_it_eV": [1.33, 1.38, 1.46, 1.39, 1.34], "is_the_highest": true}, {"hop": 3, "between": ["F", "H"], "largest_moves": "Al by 0.9 Å", "r2SCAN_energies_along_it_eV": [1.29, 1.33, 1.36, 1.35, 1.34]}], "a_sequence_of_hops_that_repeats": [1, 2, 3, 3, 2, 1], "at_the_highest_saddle": "Nearest to the guest are 4 O at 1.62 to 1.72 Å.", "r2SCAN_top_of_the_lowest_path_found_that_passes_through_A_as_relaxed_eV": 1.86}, "r2SCAN_as_relaxed_by_sites_in_the_supercell_eV": {"100": 1.49, "240": 1.46, "100, for the larger cell's form and saddle": 1.47}, "structures": {"about": "The cells are the host's r²SCAN ones. The atoms are those within 4.5 Å of the guest, in Å from it, as r²SCAN relaxed them. The saddle needn't lie beside the lowest form.", "space_group": "C2/m (12)", "conventional_cell_ang": [[11.807, 0.0, 0.0], [0.0, 2.909, 0.0], [-1.365, 0.0, 5.451]], "supercell_ang": [[2.729, 8.728, -10.903], [2.729, -8.728, -10.903], [-13.171, 0.0, 5.451]], "lowest_form": ["Si 0.00 0.00 0.00", "O -0.84 1.36 -0.17", "O -0.88 -1.36 -0.21", "O 1.27 -0.04 -1.06", "O 0.57 -0.08 1.56", "Al 1.66 -1.48 1.86", "Al 0.07 2.90 0.11", "Al -0.04 -2.93 0.00", "O -3.06 -0.01 0.58", "O -0.37 1.44 -2.82", "Al -2.81 1.44 -0.55", "O -0.38 -1.47 -2.83", "O -2.60 0.00 -1.89", "Al -2.82 -1.45 -0.57", "Al 3.19 0.05 -0.62", "O 2.89 1.40 0.60", "O 2.89 -1.47 0.65", "Al 1.45 -1.49 -2.57", "Al 1.47 1.49 -2.57", "O 0.51 -2.82 1.72", "O 1.33 2.86 -1.15", "O 1.32 -2.88 -1.15", "O -1.68 1.42 2.57", "Al 0.11 1.55 3.01", "Al -1.32 -0.01 -3.16", "O -1.75 -1.46 2.57", "O 0.44 2.89 1.81", "Al -2.69 0.02 2.28", "Al -0.25 -1.50 3.47", "O 1.77 -0.01 -3.62", "O 3.30 -1.44 -1.85", "O 3.31 1.41 -1.90", "O -3.01 2.86 0.62", "O -3.02 -2.89 0.58", "O 1.70 -1.44 3.58", "O 1.92 1.38 3.53", "Al 3.27 1.41 2.33", "O -2.58 2.88 -1.86", "O -2.59 -2.90 -1.89", "O -0.13 0.07 4.32", "Al 3.17 2.91 -0.51", "Al 3.16 -2.98 -0.63", "O -0.88 4.33 -0.19", "Al -1.31 2.90 -3.14", "O -0.92 -4.38 -0.20"], "highest_saddle": ["Si 0.00 0.00 0.00", "O -0.36 0.82 1.35", "O -1.52 -0.50 -0.47", "O 0.56 0.79 -1.40", "O 1.62 -0.50 0.28", "O -0.23 -1.87 1.21", "Al 1.14 -2.24 0.10", "Al 2.22 0.97 -0.67", "Al -2.26 0.96 0.94", "O 0.69 -2.08 -1.58", "O -1.82 2.27 -0.33", "Al -0.40 -0.65 2.82", "Al 0.98 -0.73 -2.85", "O 2.09 2.27 0.46", "Al -2.09 -2.17 0.86", "O -2.25 -0.64 2.10", "Al -2.19 -0.62 -2.19", "O 1.44 -0.64 3.02", "O -0.84 -0.64 -3.33", "O 2.80 -0.54 -2.23", "Al -0.39 2.34 2.81", "Al 0.89 2.33 -2.78", "Al -2.20 2.29 -2.04", "Al 1.05 3.67 0.19", "O -2.25 2.30 2.20", "O -1.72 -3.53 -0.33", "O -0.25 3.69 1.42", "O -3.12 0.82 -2.34", "O 0.69 3.66 -1.54", "O -0.69 0.82 3.88", "O -3.95 0.81 0.43", "O -0.89 2.24 -3.29", "O 1.45 2.27 3.06", "O 4.01 0.73 -0.35", "O 2.81 2.08 -2.15", "Al 4.02 -0.69 0.92", "O 2.01 -3.64 0.49", "Al 2.37 0.81 3.36", "O 1.14 0.82 -3.97", "O 3.70 0.78 2.13", "Al -2.08 3.77 0.78", "O -3.08 -2.09 -2.31", "O -3.86 -2.07 0.43", "O -0.69 -2.12 3.87"]}, "notes_on_the_results": {"doubts": ["In r²SCAN a form with the displaced host atom further from the guest, or the host further rearranged, lies up to 0.2 eV below the lowest compact form. It isn't the zero here, so the barrier may be too low by that much, or the defect may break up before it travels."]}, "warnings_in_any_run_including_those_set_aside": {"cutoff_below_recommended": "The cutoff of 420 eV is below the recommended 500 eV.", "lost_moment": "An atom or the cell lost its initial magnetic moment.", "changed_spin": "The magnetic moment of an atom or the cell changed by 0.1 Bohr magnetons between two SCF runs.", "neb_end_point": "The last end point is at least 0.064 eV higher than another geometry on the same side of the energy maximum, so the barrier from this end point is underestimated.", "barrier_in_doubt": "The path is highest at an end point, so it has no barrier, to the accuracy of force_tolerance."}, "run_times": ["a first look at one charge, with several r²SCAN relaxations side by side, in our DFT code (101 atoms): 210 s on 16 vCPUs (AMD EPYC).", "a stretch of the search, which is many r²SCAN relaxations and elastic bands, in our DFT code, 4 runs (101 to 241 atoms): 1,114 to 6,124 s each on 16 vCPUs (AMD EPYC).", "r²SCAN single point, in our DFT code, 2 runs (101 atoms): 14 to 15 s each on 16 vCPUs (AMD EPYC).", "r²SCAN single point, at the higher cutoff and on the finer mesh, in our DFT code, 6 runs (241 atoms): 30 to 38 s each on 16 vCPUs (AMD EPYC).", "relaxations in r²SCAN and then in HSE06, in our DFT code (101 atoms): 51 s on 16 vCPUs (AMD EPYC).", "elastic bands in r²SCAN and then in HSE06, with their ends' relaxations, in our DFT code, 5 runs (101 atoms): 165 to 691 s each on 16 vCPUs (AMD EPYC, Intel Xeon).", "HSE06 single point, in our DFT code (101 atoms): 38 s on 16 vCPUs (AMD EPYC).", "r²SCAN single points that test a closed shell against spin-polarised states, in our DFT code, 3 runs (101 to 241 atoms): 38 to 105 s each on 16 vCPUs (AMD EPYC)."]}